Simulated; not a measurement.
{"formula": "Pt6Cu3Al", "space_group": "P2_1/m", "property": "orbital make-up of the electronic states", "method": {"name": "r²SCAN, with Löwdin's projections of the states", "program": "our DFT code", "known_error": "In our tests on 61 crystals, our DFT code and VASP agreed within 0.05 eV on a centre and 1 point on a share nine times in ten, but another choice of orbitals often changes a share by 10 to 60% of itself, and typically moves a centre by 0.1 eV, or by 0.3 for an early metal's d and 0.7 for a metal's p."}, "notes": ["Our DFT code projects the states on free atoms' orbitals, made orthogonal by Löwdin's method, and our own script averages over energy, so counts and shares are approximate.", "A shell's centre is the mean energy of the middle 80% of its filled states, over all its element's atoms, and its marks are the means around their 10% and 90% points. Its count includes its share of the bonds, so a formally empty shell has one too.", "Energies are from the Fermi level, and states are counted down to −12 eV, or −17 for Al 3p. A shell may have gaps between its marks, so its centre is a mean and needn't be a level. Weight in a distant band can pull a mark far out, and the centre too.", "Densities of states are of both spins, and are converged to about 5%, except beside narrow peaks and in dips. Those at the Fermi level are averaged over about 0.1 eV, so beside a steep edge they take in its tail.", "The rest of the states lies in shells that aren't named, such as most elements' outer s, or in no orbital, as between the atoms. Most metals' empty p shells aren't projected on, so their neighbours' counts and shares take in part of that weight.", "These states are calculated without spin–orbit coupling, which would split Pt 5d."], "values": {"filled_shells": {"Pt 5d": {"electrons_per_atom": 9.1, "centre_eV": -3.35, "lower_mark_eV": -5.9, "upper_mark_eV": -0.8}, "Cu 3d": {"electrons_per_atom": 9.7, "centre_eV": -2.32, "lower_mark_eV": -4.2, "upper_mark_eV": -1.0}, "Al 3p": {"electrons_per_atom": 2.2, "centre_eV": -4.99, "lower_mark_eV": -8.1, "upper_mark_eV": -1.4}}, "states_at_the_fermi_level_per_eV_per_atom": 0.59, "mean_states_per_eV_per_atom_in_ranges_from_the_fermi_level": {"−1.5 to 0 eV": 1.31, "−0.3 to 0 eV": 0.8, "0 to 0.3 eV": 0.48, "0 to 1.5 eV": 0.31}, "shares_at_the_fermi_level_percent": {"Pt 5d": 70, "Cu 3d": 15, "Al 3p": 2, "the rest": 13}, "states_at_the_fermi_level_per_eV_per_atom_of_its_element": {"Pt 5d": 0.69, "Cu 3d": 0.29, "Al 3p": 0.14}}, "structure": {"cell": {"a": 8.281, "b": 3.907, "c": 8.694, "beta": 93.99}, "sites": [["Pt", "2e", 0.0426, 0.25, 0.4], ["Pt", "2e", 0.2481, 0.25, 0.9952], ["Pt", "2e", 0.3418, 0.25, 0.2999], ["Pt", "2e", 0.4479, 0.25, 0.6017], ["Pt", "2e", 0.6415, 0.25, 0.1903], ["Pt", "2e", 0.8646, 0.25, 0.8058], ["Cu", "2e", 0.1547, 0.25, 0.6969], ["Cu", "2e", 0.7522, 0.25, 0.4982], ["Cu", "2e", 0.9463, 0.25, 0.1029], ["Al", "2e", 0.5635, 0.25, 0.8894]], "relaxed_in": "r²SCAN", "starting_structure": "a calculated one from the Alexandria database"}, "ground_state": {"method": "r²SCAN", "program": "our DFT code", "energy_above_hull_meV_per_atom": 38, "magnetic_order": "none"}, "notes_on_the_results": {"notes": ["Within 1.5 eV of the Fermi level the density of states, per eV and atom and averaged over about 0.1 eV, is highest (1.92) at the lower end of that range. Within 1.5 eV of the Fermi level it is lowest (0.22) at +1.05 eV."]}, "run_times": {"this_property": ["Our DFT code, r²SCAN single point with density of states (20 atoms, 180 k-points, 1,088-point k-mesh for the density of states): 3.1 min on 16 vCPUs (Intel Xeon)."]}}